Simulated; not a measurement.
{"formula": "MgAu2Al", "space_group": "Fm-3m", "property": "plasma frequency and Fermi velocity", "method": {"name": "r²SCAN", "program": "The DFT code and BoltzTraP2 26.3.1", "known_error": "In our tests on 28 metals, its plasma frequencies missed the measured ones by 13% in the median and were mostly too high, most of all in the magnets Fe and FeSn, at 1.7 and 2.6 times the measured."}, "notes": ["BoltzTraP2 interpolated the bands from 120 irreducible k-points. The sums over the Fermi surface are at 300 K, without spin–orbit coupling. The plasma frequency is Drude's, unscreened. All electrons are taken to have one mean free path λ, which isn't calculated. Correlations that make electrons heavier are left out."], "caution": "The crystal's structure or ground state is in some doubt; see the notes after the results.", "values": {"plasma_frequency_eV": 8.7, "rms_fermi_velocity_1e5_m_per_s": 13.9, "resistivity_times_mean_free_path_1e-16_ohm_m2": 9.1}, "structure": {"cell": {"a": 6.435}, "sites": [["Mg", "4a", 0, 0, 0], ["Au", "8c", 0.25, 0.25, 0.25], ["Al", "4b", 0.5, 0.5, 0.5]], "relaxed_in": "r²SCAN", "starting_structure": "a calculated one from the Materials Project"}, "ground_state": {"method": "r²SCAN", "program": "dft", "energy_above_hull_meV_per_atom": 47, "magnetic_order": "none"}, "notes_on_the_results": {"notes": ["On their own k-mesh, these sums have 0.25 states per eV and atom at the Fermi level.", "The remaining notes are on the crystal's structure and ground state.", "The crystal lies 47 meV per atom above another structure of this formula, one built by analogy with a form of MgAu₂Ga, in space group P6_3/mmc."]}, "run_times": {"this_property": ["r²SCAN single point with band energies, 3 runs (4 atoms, 9×9×9 k-mesh): from 4 s (bands at 120 k-points) to 10 s (bands at 320 k-points) on 4 vCPUs (Intel Xeon), summing to 19 s.", "BoltzTraP2, band interpolation and Boltzmann transport, 2 runs (4 atoms, 4 bands): 6 s (47 irreducible k-points) and 6 s (120 irreducible k-points) on 4 vCPUs (AMD EPYC).", "Together these used 2.1 vCPU-minutes."]}}